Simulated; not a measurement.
{"formula": "SrZnCo2F8", "space_group": "P2/m", "property": "magnetic ground state among collinear orders", "method": {"name": "r²SCAN+U (U = 2.3 eV on Co)", "program": "dft", "known_error": "On oxides and halides with a U in our tests, it told rightly whether a magnet has a net moment or is an antiferromagnet in 158 of 184, missed measured ordered moments by 0.3 μB on average, and gave an order to 10 of 11 that really have none. Its competing phases and elements may have used one too. Put on one zero, their energies agreed within 0.13 meV per atom in nine of ten, but about one magnetic run in fifty ended in another state."}, "notes": ["The moments are spins alone, and a site's is that within a sphere whose radius is about 0.4 of its atom's shortest bond.", "A label such as F2 counts that element's sites, in the structure's order.", "In our tests on five chlorides and bromides, the gap in r²SCAN with a U was up to 1.5 eV too narrow. We have tested no fluoride, whose gap may be several eV too narrow."], "caution": "Some of these results are doubtful; see the notes after them.", "values": {"magnetic_order": "antiferromagnetic", "kind_of_order_is_decided_in_this_method": true, "net_moment_μB_per_formula_unit": 0.0, "site_moments_μB": {"Co": [2.63, -2.63], "F2": [0.05, -0.05]}, "list_of_orders": [{"order": "the ground state's order (spins opposed in none of the Co–Co pairs at 3.14 Å, all at 3.53 Å, all at 4.84 Å and none at 4.93 Å)", "energy_meV_per_magnetic_atom": -4.0}, {"order": "spins opposed in none of the Co–Co pairs at 3.14 Å, all at 3.53 Å, all at 4.84 Å and all at 4.93 Å", "energy_meV_per_magnetic_atom": -4.0}, {"order": "spins opposed in none of the Co–Co pairs at 3.14 Å, all at 3.53 Å, none at 4.84 Å and all at 4.93 Å", "energy_meV_per_magnetic_atom": -3.9}, {"order": "spins opposed in none of the Co–Co pairs at 3.14 Å, all at 3.53 Å, none at 4.84 Å and none at 4.93 Å", "energy_meV_per_magnetic_atom": -3.3}, {"order": "spins opposed in all of the Co–Co pairs at 3.14 Å, all at 3.53 Å, none at 4.84 Å and all at 4.93 Å", "energy_meV_per_magnetic_atom": -2.6}, {"order": "parallel spins", "energy_meV_per_magnetic_atom": 0}]}, "structure": {"cell": {"a": 4.836, "b": 6.668, "c": 4.927, "beta": 91.71}, "sites": [["Sr", "1a", 0, 0, 0], ["Zn", "1b", 0, 0.5, 0], ["Co", "2l", 0.5, 0.2643, 0.5], ["F", "2m", 0.3679, 0, 0.7004], ["F", "2n", 0.3194, 0.5, 0.7124], ["F", "4o", 0.1858, 0.2845, 0.2267]], "relaxed_in": "r²SCAN+U (U = 2.3 eV on Co)", "starting_structure": "a calculated one from the Alexandria database"}, "ground_state": {"method": "r²SCAN+U", "program": "dft", "energy_above_hull_meV_per_atom": 75}, "notes_on_the_results": {"notes": ["By their coarse meshes of k-points, the list's energies can be several meV off.", "Spins are parallel out to 3.14 Å, and opposed in all of the Co–Co pairs at 3.53 Å and in all at 4.84 Å. The spins form (110) layers 1.8 to 2.1 Å apart, two up and two down.", "This is the lowest state found from 17 collinear starts. The list's distances and energies, per Co, are from rougher runs with fewer k-points, on the structure relaxed from parallel spins. With the full k-points, and relaxed only where that promised a gain, this state lies 4.0 meV per Co below parallel spins. Relaxing this order promised next to no gain, so its structure is the one to which the parallel start relaxed. The list leaves out further states, from −2.5 up.", "The electrons with a U may settle in several states, and this is the lowest that a search found in this cell."]}}